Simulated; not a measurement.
{"molecule": "SiCl2Br2", "what": "The cross section and rate for the ionisation of dibromodichlorosilane by electrons, with its polarisability, in the gas", "formula": "Br2Cl2Si", "about": "Each species is calculated as one molecule in vacuum, in its lowest form found. Molecules are chosen to fill series, and some have never been made.", "series": ["The ions of MCl2Br2, in the gas", "The ions of SiBr2X2, in the gas", "The ions of SiCl2X2, in the gas", "The ions of SiClₙBr2, in the gas", "The ions of SiCl₄₋ₙBrₙ, in the gas", "The ions of SiCl2Brₙ, in the gas"], "method": {"structure": "The lowest form found of the neutral, a singlet, from starts that the learned potential OrbMol-v2 proposed. It was relaxed in ωB97X-D3(BJ), in PySCF.", "cross_section": "The binary-encounter-Bethe (BEB) model of Kim and Rudd (Phys. Rev. A 50, 3954), a formula with no fitted constant, on the binding and kinetic energies of Hartree–Fock orbitals from PySCF 2.15.1. Those are in def2-TZVP. The level with the largest share (94%) of the orbital that ωB97X-D3(BJ)'s ion lacks is moved to ωB97M-V's vertical ionisation energy, as is any that lies above that, and the others keep Hartree–Fock's energies, which are often too deep. The rates depend strongly on those levels, so they're rougher than the peak. It's the total over all the ions that a collision gives, but leaves out excitation followed by autoionisation. Orbitals of like energies are listed together. Atoms beyond Ne have that basis uncontracted, and SBKJC core potentials, after Huo and Kim (Chem. Phys. Lett. 319, 576). Ionisation from those cores is left out.", "on_G₀W₀'s_levels": "The same sum, on ωB97X-D3(BJ)'s orbitals in that basis, with their binding energies from PySCF's G₀W₀ (density-fitted, by analytic continuation), and with no level moved. Each estimates a band of the photoelectron spectrum, without spin–orbit coupling, though beyond about 20 eV a real band often breaks up into satellites. Levels that DFT puts deeper than 40 eV only keep DFT's energies, and are marked so. A level's make-up is Löwdin's, in the free atoms' orbitals.", "dipole_and_polarisability": "ωB97M-V without its VV10 term, in PySCF, with all electrons in x2c-TZVPPall and diffuse functions. The polarisability is the electronic part alone, from the dipole in small static fields."}, "checks_against_measurements": ["On 13 measured peak cross sections of main-group molecules (etchants, CO2 and halides of Si, Ga, Ge and Sn), BEB on Hartree–Fock's levels is off by a mean of 1.54 Å² (20.6%), and it misses the limits that were set beforehand (20% in values, 50% in their differences, and 85% of those with the right sign). Its mean signed error is -9.8%, and its largest is 3.71 Å². Its differences between related molecules are 38% off, and 10 of the 11 that are clearly not zero have the right sign. On those 13, BEB on G₀W₀'s levels is off by 22.7%, and misses the limits too. On 7 more (alcohols, oxides of nitrogen and C2H2), which are too few to judge, the two are off by 12.5% and 20.6%, or 16.1% and 19.5% with a rough value for SiMe4.", "The rates, and the cross sections away from the peak, aren't checked.", "On 240 measured photoelectron bands up to 20 eV, of 50 small closed-shell molecules with no metal (matched in order), G₀W₀ is off by a mean of 0.24 eV (1.6%) and at most 1.0 eV, which passes the limit of 3% that was set beforehand. On 58 measured first bands of closed shells, many with heavy atoms, G₀W₀ is off by a mean of 0.15 eV (1.3%) and at most 0.5 eV, which passes the limit of 3% that was set beforehand. Radicals' aren't checked.", "On 16 measured polarisabilities (of hydrides, halides, three metallocenes and OsO4), ωB97M-V is off by a mean of 0.31 Å³ (3.6%), which passes the limit of 6% that was set beforehand, as do its trends. Its mean signed error is -2.2%, and its largest is 0.93 Å³. Its differences between related molecules are 11% off, and 23 of the 23 that are clearly not zero have the right sign."], "vertical_ionisation_energy_eV": {"ωB97M-V": 10.94, "PBE0-D3(BJ)": 10.61, "r²SCAN-D4": 10.41, "B2GP-PLYP-D3(BJ)": 10.86, "CCSD(T)": 11.03}, "Hartree–Fock_orbitals_[binding_eV,kinetic_eV,electrons]": [[11.7, 19.6, 2, "moved to the ionisation energy"], [11.9, 20.0, 2], [12.1, 20.3, 2], [12.6, 18.5, 2], [13.0, 22.5, 2], [13.3, 23.4, 2], [13.8, 21.8, 4], [15.6, 18.3, 4], [16.0, 21.3, 2], [19.3, 16.7, 2], [29.0, 13.3, 4], [30.4, 14.9, 2], [31.5, 12.2, 2]], "BEB_cross_section_Å²": {"12 eV": 0.156, "15 eV": 1.9, "20 eV": 5.9, "30 eV": 11.1, "50 eV": 15.1, "70 eV": 15.6, "100 eV": 14.9, "200 eV": 11.4, "500 eV": 6.43, "1000 eV": 3.84}, "its_peak": {"eV": 68, "Å²": 15.7}, "BEB_rate_coefficient_for_Maxwellian_electrons_m³_per_s": {"kT = 2 eV": {"value": 2.5e-16, "with_the_methods'_highest_and_lowest_ionisation_energies": [2.5e-16, 2.9e-16]}, "kT = 3 eV": {"value": 2.6e-15, "with_the_methods'_highest_and_lowest_ionisation_energies": [2.6e-15, 2.8e-15]}, "kT = 5 eV": {"value": 2e-14, "with_the_methods'_highest_and_lowest_ionisation_energies": [2e-14, 2.1e-14]}, "kT = 10 eV": {"value": 1.1e-13, "with_the_methods'_highest_and_lowest_ionisation_energies": [1.1e-13, 1.1e-13]}}, "on_G₀W₀'s_levels": {"G₀W₀_levels_[binding_eV,kinetic_eV,electrons,make-up]": [[11.2, 20.3, 4, "87% Br 4p"], [11.5, 21.3, 2, "65% Br 4p, 34% Cl 3p"], [12.0, 18.8, 2, "88% Br 4p"], [12.4, 22.8, 4, "66% Cl 3p, 32% Br 4p"], [13.0, 21.7, 4, "80% Cl 3p"], [14.6, 17.6, 2, "43% Br 4p, 29% Cl 3p"], [14.8, 18.7, 2, "41% Cl 3p, 33% Br 4p"], [15.1, 21.1, 2, "71% Cl 3p"], [17.9, 16.6, 2, "35% Cl 3p, 23% Si 3s"], [24.8, 13.7, 4, "76% Br 4s"], [25.7, 15.0, 2, "84% Cl 3s"], [26.8, 11.8, 2, "60% Cl 3s, 21% Si 3s"]], "BEB_cross_section_Å²": {"12 eV": 0.249, "15 eV": 2.56, "20 eV": 7.08, "30 eV": 12.8, "50 eV": 16.9, "70 eV": 17.4, "100 eV": 16.4, "200 eV": 12.4, "500 eV": 6.96, "1000 eV": 4.14}, "its_peak": {"eV": 65, "Å²": 17.4}, "BEB_rate_coefficient_for_Maxwellian_electrons_m³_per_s": {"kT = 2 eV": 3.4e-16, "kT = 3 eV": 3.3e-15, "kT = 5 eV": 2.4e-14, "kT = 10 eV": 1.3e-13}, "agreement": "Its first level, at 11.12 eV, is 1% above ωB97M-V's vertical ionisation energy without its spin–orbit shift. Its peak is 11% above that on Hartree–Fock's levels, and its rate at kT = 3 eV is 27% above theirs."}, "in_ωB97M-V": {"dipole_moment_D": 0.14, "mean_polarisability_Å³": 13.7}, "atoms_in_ωB97X-D3(BJ)_Å": "Si 0.000 0.000 0.000; Cl -0.171 1.493 -1.350; Cl -1.118 0.443 1.623; Br 2.086 -0.210 0.591; Br -0.704 -1.863 -0.884", "run_times": ["ωB97X-D3(BJ) relaxations of a neutral species, with its vibrations, and its single points in four functionals and with spin–orbit coupling, and its ions at that structure, its Hartree–Fock orbitals and its dipole in small fields, in PySCF (5 atoms): 851 s on 4 vCPUs (AMD EPYC).", "ωB97X-D3(BJ) single points of a neutral and its cation, with the neutral's Hartree–Fock orbitals and G0W0 levels, in PySCF (5 atoms): 66 s on 4 vCPUs (AMD EPYC)."]}